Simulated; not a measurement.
{"step": "SiClCH2CHCH2* → SiCH2CHCH2* + Cl*", "face": "MnP-type RhSi(011)", "about": "Part of a network of reactions for the thermal atomic layer deposition of RhSi on itself. The slab was cut from the crystal at rev-vdW-DF2's lattice (a = 5.570, b = 3.107, c = 6.393 Å), and is 7.0 Å thick, with its lowest 50% of atoms held and Si outermost. In rev-vdW-DF2 it had the lowest surface energy of 38 endings of 9 low-index faces that aren't polar, each in its smallest cell, at chemical potentials midway between those of the film's equilibria with its two neighbouring solids. In rev-vdW-DF2's tests of this slab with Cl, CO and an adatom, a finer k-mesh than the energies' moved an energy of adsorption by up to 0.02 eV (1.2%), and more held layers by 0.05 eV (3.8%), where the percentages are of those energies' mean size. The film is taken to be this form of the crystal, though it may grow in another, or be amorphous.", "method": "Plane-wave PAW DFT in our DFT code. rev-vdW-DF2 made the structures and vibrations, from starts that learned potentials proposed, and r²SCAN+rVV10, optB88-vdW and RPBE are single points on those structures. optB88-vdW is close kin to rev-vdW-DF2, so their agreement shows little, and RPBE has no dispersion, so it binds large fragments too weakly. A star marks what is adsorbed. Each fragment is alone in its cell on a clean face, where a film that grows is crowded and rough. Energies are electronic, with no zero-point energy unless they say so. The slab is Rh48Si48, with its lowest 48 atoms held, in a cell of 1.58 nm² by 22.5 Å, with a dipole correction. Its k-mesh is 2×2 shifted for structures and 2×2 shifted for energies, which are extrapolated from a Gaussian smearing of 0.2 eV. Each energy had a search for lower electronic states. rev-vdW-DF2's also tested for a magnet, and the other methods have spin only where it found one. Wavenumbers are with the slab held still, so by the reduced mass the stretch of a bond to one of its atoms is too low, by up to about half where that atom is much the lighter. Reactants and products are each at their lowest found, and apart, from runs that aren't among those timed here. Atoms count as bonded within 1.22 times the sum of their covalent radii plus 0.1 Å, and hollows of different stacking aren't told apart.", "search": "The learned potential PET-MAD began 18 scans and 40 guesses with the bonds half made, and refined the lowest, which it also tried at 24 other places. Another learned potential climbed from 32 copies of the lowest tops. DFT tried 4 of the lowest paths, and a lower one may exist. Moves between sites and conformers are taken to be faster than the step. One calculator jumped between all these structures, which is the likely cause of any warning on its trajectory's energy.", "known_errors": ["Against 15 barriers of small molecules on Ru, Rh, Ir and NiAl, derived from measurements (three are those of functionals that match molecular beams, one of them RPBE), the mean absolute error was 0.41 eV (46% of the mean size) in rev-vdW-DF2, 0.50 (55%) in r²SCAN+rVV10, 0.35 (39%) in optB88-vdW and 0.16 (18%) in RPBE. On average rev-vdW-DF2 put the 7 from the gas 0.56 eV (77%) too low, the 5 splittings on the surface 0.29 eV (31%) too low and the 3 recombinations 0.28 eV (22%) too high. In rev-vdW-DF2, 29 differences between them of over 0.2 eV (0.87 on average) were 58% off, and 86% had the right sign. So rev-vdW-DF2 missed our pass mark (0.2 eV and 25%, with differences under 50% off and 85% right in sign). RPBE met it. Trends between faces are barely tested. No measured case had a halogen, a precursor or a large ligand, or was on Mo or a silicide.", "A random 162 steps were searched again on PET-MAD alone, about three times as hard and from another seed. In rev-vdW-DF2 its top was over 0.1 eV lower (about 14% of a typical barrier) in 24, and that much higher in 11. Only 10 of the lower ones were converged saddles that lead to the products, and those were at most 0.5 eV lower.", "As a test of the program alone, VASP made r²SCAN+rVV10 single points on the same structures for 1099 steps of smaller fragments without spin. Its barriers differed from our DFT code's by a mean 0.004 eV (0.6% of their mean size), and by at most 0.03."], "outcome": "The top is a saddle that was converged on DFT's forces, with a negative curvature along its mode. DFT relaxations from its two sides gave the structures before and after it. Those could stop at 0.05 eV/Å, so either may be a shelf and no true minimum.", "top_above_the_reactants_eV": {"rev-vdW-DF2": 0.29, "r²SCAN+rVV10": 0.34, "optB88-vdW": 0.26, "RPBE": 0.09, "range": "0.25 eV, 102% of their mean size (0.08 eV without RPBE)"}, "reaction_energy_eV": {"rev-vdW-DF2": -0.07, "r²SCAN+rVV10": -0.03, "optB88-vdW": -0.13, "RPBE": -0.53, "range": "0.50 eV, 263% of their mean size (0.10 eV without RPBE)", "signs": "too near zero to tell"}, "rates": {"about": "By transition-state theory, at kT/h over the highest in free energy of the top and the two sides, with no tunnelling, diffusion or count of equivalent paths. Where two fragments meet, a constant is per site, and is to be multiplied by both coverages. The adsorbate's atoms vibrate harmonically on a rigid slab, with imaginary modes and those under 50 cm⁻¹ raised to that, which understates the entropy of what is loosely bound.", "°C": [200, 300, 400], "forward": {"rev-vdW-DF2_zero_point_change_to_the_top_eV": -0.02, "rev-vdW-DF2_prefactor_over_the_top_at_300_°C_per_s": "1.6e+13", "log10_rate_constant_per_s": {"rev-vdW-DF2": [10.3, 10.8, 11.2], "r²SCAN+rVV10": [9.7, 10.4, 10.9], "optB88-vdW": [10.6, 11.1, 11.5], "RPBE": [12.4, 12.6, 12.8], "range": [2.7, 2.2, 1.9], "range_without_RPBE": [0.9, 0.7, 0.6]}}, "backward": {"rev-vdW-DF2_zero_point_change_to_the_top_eV": -0.01, "rev-vdW-DF2_prefactor_over_the_top_at_300_°C_per_s": "1.7e+12", "log10_rate_constant_per_s": {"rev-vdW-DF2": [8.5, 9.1, 9.6], "r²SCAN+rVV10": [8.3, 9.0, 9.5], "optB88-vdW": [8.2, 8.9, 9.4], "RPBE": [5.7, 6.9, 7.7], "range": [2.8, 2.2, 1.9], "range_without_RPBE": [0.3, 0.2, 0.2]}}}, "in_rev-vdW-DF2": {"apart": {"SiClCH2CHCH2*": "C to 1 Rh; C to 1 Si; Si to 2 Rh", "SiCH2CHCH2*": "C to 1 Si; Si to 3 Rh and 2 Si", "Cl*": "Cl to 1 Si"}, "along_the_path": {"before": {"eV_against_the_top_on_the_structures_mesh": -0.09, "parting_Si9–Cl10_Å": 2.44, "bonded": "C to 1 Si; Si to 2 Rh; Cl to 1 Si"}, "top": {"eV_against_the_top_on_the_structures_mesh": 0.0, "parting_Si9–Cl10_Å": 3.37, "bonded": "C to 1 Si; Si to 2 Rh and 1 Si; Cl to 1 Si"}, "after": {"eV_against_the_top_on_the_structures_mesh": -0.45, "parting_Si9–Cl10_Å": 4.31, "bonded": "C to 1 Si; Si to 3 Rh and 2 Si; Cl to 1 Si"}}, "at_the_top": {"bonds_to_the_slab_Å": {"C1–Si(s)": [2.01], "Si9–Rh(s)": [2.27, 2.33], "Si9–Si(s)": [2.87], "Cl10–Si(s)": [2.15]}, "own_bonds_Å": {"C1–C4": 1.44, "C4–C6": 1.44, "C6–Si9": 1.99}, "bader_charge_e": -0.35, "bader_charges_e": {"C1": -0.5, "C4": -0.04, "C6": -0.54, "Si9": 1.19, "Cl10": -0.74}, "work_function_eV": {"clean": 4.84, "with_it": 4.47}, "d_band_centre_of_the_bonded_atoms_when_clean_eV": -2.06, "largest_move_of_a_slab_atom_Å": 0.23, "wavenumbers_cm-1": "96i 69 80 108 139 156 238 270 286 312 379 447 525 716 719 804 921 932 1006 1016 1186 1202 1352 1398 1433 2959 2981 3036 3052 3063", "structure_Å": "C1 0.00 0.00 2.23; H2 -0.35 -0.97 2.62; H3 1.06 0.20 2.44; C4 -0.88 1.12 2.47; H5 -0.48 2.12 2.32; C6 -2.28 1.00 2.79; H7 -2.73 1.92 3.18; H8 -2.54 0.13 3.40; Si9 -3.23 0.58 1.10; Cl10 -2.88 -2.53 2.33; Si(s) -0.07 -0.05 0.23; Si(s) -3.00 1.86 -1.46; Rh(s) -2.35 -0.38 -0.76; Rh(s) -4.98 0.64 -0.43; Si(s) -2.61 -2.66 0.21"}}, "run_times": ["a search for a fragment's poses with the learned potential PET-MAD (106 atoms): 585 s on 16 vCPUs (AMD EPYC).", "a search for a step's saddles with the learned potential PET-MAD (106 atoms): 856 s on 16 vCPUs (Intel Xeon).", "rev-vdW-DF2 search for a saddle and its ends in our DFT code, with the learned potential PET-MAD choosing the steps, 2 runs (106 atoms): 650 to 2,475 s each on 16 vCPUs (Intel Xeon).", "rev-vdW-DF2 relaxation of a slab in our DFT code (96 atoms): 34 s on 16 vCPUs (AMD EPYC).", "rev-vdW-DF2 single point on a slab in our DFT code, with a search for lower electronic states, 3 runs (96 to 106 atoms): 20 to 252 s each on 16 vCPUs (AMD EPYC).", "r²SCAN+rVV10 single point on a slab in our DFT code, with a search for lower electronic states, 2 runs (96 to 106 atoms): 98 to 165 s each on 16 vCPUs (AMD EPYC).", "optB88-vdW single point on a slab in our DFT code, with a search for lower electronic states, 2 runs (96 to 106 atoms): 34 to 59 s each on 16 vCPUs (AMD EPYC).", "RPBE single point on a slab in our DFT code, with a search for lower electronic states, 2 runs (96 to 106 atoms): 19 to 26 s each on 16 vCPUs (AMD EPYC).", "searches for saddles and their ends with a learned potential, and not DFT (106 atoms): 26 s on one shared H100.", "rev-vdW-DF2 force constants of an adsorbate by finite differences in our DFT code, 2 runs (106 atoms): 709 to 1,192 s each on 16 vCPUs (AMD EPYC, Intel Xeon)."]}